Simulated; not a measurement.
{"formula": "CsCaTaS4", "space_group": "P2_1/m", "property": "refractive index and optical absorption", "method": {"name": "r²SCAN+rVV10 by independent particles, moved to HSE06's gap, without excitons, local fields, phonons or spin–orbit coupling", "program": "dft", "known_error": "In our tests on 54 crystals with direct gaps over 1.2 eV, it missed the refractive index measured below the gap by 3% on average, while Abbe numbers were about a quarter too high, and absorption near the edge was often only half the measured."}, "notes": ["The onsets share the error of HSE06's gap. In our tests on 150 semiconductors to which it gave 1 to 4 eV, HSE06 missed the measured gap by 0.3 eV on average, and was up to about 1 eV too narrow in ionic ones.", "Coordinates of k are in the reciprocal axes of the conventional cell.", "The remaining notes are on the crystal's structure and ground state.", "The gap in r²SCAN+rVV10 is typically 20 to 30% too narrow, by our tests."], "structure": {"cell": {"a": 6.703, "b": 6.925, "c": 9.421, "beta": 108.53}, "sites": [["Cs", "2e", 0.2353, 0.25, 0.4392], ["Ca", "2e", 0.2765, 0.25, 0.9538], ["Ta", "2e", 0.7198, 0.25, 0.8341], ["S", "2e", 0.9181, 0.25, 0.6784], ["S", "2e", 0.9328, 0.25, 0.0725], ["S", "4f", 0.5043, 0.0056, 0.2027]], "relaxed_in": "r²SCAN+rVV10", "starting_structure": "a calculated one from the Alexandria database"}, "values": {"refractive_index_at_long_wavelengths": 2.14, "electronic_permittivity": 4.6, "refractive_index_at_589_nm": 2.25, "refractive_index_at_589_nm_by_polarisation": {"nearly perpendicular to the ab plane": 2.22, "along b": 2.25, "at 7° from a": 2.29}, "birefringence_at_long_wavelengths": 0.058, "birefringence_at_589_nm": 0.075, "abbe_number": 14, "onset_of_direct_absorption_at_1_per_μm_eV": 3.71, "onset_above_band_gap_eV": 0.28, "onset_of_direct_absorption_at_10_per_μm_eV": 3.85, "direct_absorption_at_589_nm_per_μm": 0, "efficiency_of_an_ideal_solar_cell_0.5_μm_thick_by_direct_absorption_percent": 0.6}, "ground_state": {"method": "r²SCAN+rVV10", "program": "dft", "energy_above_hull_meV_per_atom": 41, "magnetic_order": "none"}, "notes_on_the_results": {"notes": ["Every transition is moved up by 0.63 eV, which makes the least direct gap 3.49 eV, as in HSE06. The band gap in HSE06 is 3.43 eV, and without phonons nothing is absorbed between the two.", "The transition across r²SCAN+rVV10's least direct gap, at a point near k = (0.22, 0, 0.04), is weak: its Kane energy 2|p|²/m is 0.06 eV, as a mean over polarisations. The first transition at that point whose mean Kane energy is 1 eV or more lies 0.47 eV higher.", "Some polarisation reaches 1 per μm at 3.68 eV, and at 3.99 eV all of them do, a spread of 0.32 eV. The first polarisation lies along b and the last at 51° from a, 90° apart.", "Up to 10 eV, the mean ε₂, smoothed by 0.1 eV, has peaks of 6.7 at 4.5 eV and 5.5 at 7.4 eV."]}, "run_times": {"this_property": ["HSE06 single point with band energies (14 atoms, 24 k-points, bands at 6 k-points): 16 s on 16 vCPUs (Intel Xeon).", "r²SCAN+rVV10 single point with independent-particle optics (14 atoms, 48 k-points, 24-point k-mesh for the optics, 149 bands, k·p interpolation between the k-points): 2.8 min on 4 vCPUs (Intel Xeon).", "r²SCAN+rVV10 single point with independent-particle optics (14 atoms, 48 k-points, 1 k-point for the optics, 51 empty bands): 68 s on 4 vCPUs (Intel Xeon).", "Together these used 20 vCPU-minutes."]}}